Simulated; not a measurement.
{"formula": "PuMnBe2H8", "space_group": "P-31m", "property": "effective masses", "method": {"name": "r²SCAN without spin–orbit coupling or phonons, as the bare bands' conductivity masses, averaged over each edge's carriers at 300 K", "program": "The DFT code and BoltzTraP2 26.3.1"}, "notes": ["A carrier's mass is the harmonic mean over directions.", "The distance to the next band is the least at one k-point, among the states within 0.1 eV of the edge.", "The masses are averaged over magnetic domains.", "The moments are held in their order, which a real crystal may have lost at 300 K. Another order, even of nearly the same energy, can halve or double a heavy mass.", "In reality an actinide's 5f bands are much changed by spin–orbit coupling and by correlation, which are left out, so the figures for any edge that is made of them are only a rough guide.", "The remaining notes are on the crystal's structure and ground state.", "A partly filled 5f shell has several states in r²SCAN, and a calculation can end in one that is up to 0.1 eV per atom above the lowest, with another gap and another ranking of the magnetic orders.", "r²SCAN puts the filled 5f levels of plutonium too high and the empty ones too low, so the real gap may be much wider than r²SCAN's.", "r²SCAN can choose the wrong magnetic order, or give one to a crystal that really has none."], "caution": "Some of these results are doubtful; see the notes after them.", "values": {"electron_mass_mₑ": 17, "electron_masses_by_direction_mₑ": {"in the ab plane": 39, "along c": 7.7}, "electron_density_of_states_mass_mₑ": 12, "effective_density_of_conduction_states_at_300_K_per_cm3": 1e+21, "distance_to_the_next_conduction_band_of_its_spin_eV": 0.04, "hole_mass_mₑ": 3.0, "hole_masses_by_direction_mₑ": {"in the ab plane": 2.5, "along c": 5.0}, "hole_density_of_states_mass_mₑ": 2.7, "effective_density_of_valence_states_at_300_K_per_cm3": 1.1e+20, "distance_to_the_next_valence_band_of_its_spin_eV": 0.44}, "structure": {"cell": {"a": 4.044, "c": 6.232}, "sites": [["Pu", "1a", 0, 0, 0], ["Mn", "1b", 0, 0, 0.5], ["Be", "2d", "1/3", "2/3", 0.5], ["H", "2c", "1/3", "2/3", 0], ["H", "6k", 0.315, 0, 0.3433]], "relaxed_in": "r²SCAN", "starting_structure": "a calculated one from the Alexandria database"}, "ground_state": {"method": "r²SCAN", "program": "dft", "energy_above_hull_meV_per_atom": 23, "magnetic_order": "antiferromagnetic"}, "notes_on_the_results": {"notes": ["The gap of these bands, 0.42 eV, is well under HSE06's, 2.49, so their edges may be other states than the real ones, or have other shapes.", "The magnetic cell is twice as large as the crystal's primitive cell. That folds the bands, so the next band can be the same one, brought from another wavevector.", "The remaining notes are on the crystal's structure and ground state.", "The crystal's relaxation moved far from the starting structure.", "The crystal's relaxation began in space group P-3 with 12 atoms in the primitive cell, and ended within 0.03 Å of the higher symmetry of space group P-31m.", "The ground state's moments on plutonium are the spins alone, without the orbital moments that spin–orbit coupling brings. The real moments on plutonium, and their order, may be quite different, or they may vanish."], "on_the_method": {"known_error": "We have no test on magnets or on bands as narrow as its electrons' and holes', whose masses depend strongly on the functional, and whose real carriers often hop as small polarons."}}, "run_times": {"this_property": ["r²SCAN single point with band energies, 4 runs (24 atoms, 576 k-points, spin-polarised): from 56 s (bands at 146 k-points) to 3.5 min (bands at 320 k-points) on 16 vCPUs, summing to 8.8 min.", "BoltzTraP2, band interpolation and Boltzmann transport (24 atoms, 6 bands, 415 irreducible k-points): 5 s on 4 vCPUs (AMD EPYC).", "Together these used 2.4 vCPU-hours."]}}